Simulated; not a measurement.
{"formula": "EuThGe2O7", "space_group": "C2", "property": "Mössbauer parameters", "of": {"nucleus": "151Eu"}, "method": {"name": "r²SCAN", "program": "dft", "known_error": "In our tests its isomer shifts missed 26 measured ones by 1.3 mm/s on average, of a range of 14."}, "notes": ["The parameters are for atoms at rest. Velocities are for the γ ray of 21.54 keV. The coupling is eQVzz, for the ground level's tabulated quadrupole moment Q of +903 mb (Stone, IAEA, INDC(NDS)-0833, 2021).", "The isomer shift is against EuF₃, from the density at the nucleus by a straight line that is fitted to the measured shifts of 26 sites. It spreads the shifts of Eu(II) about half as widely again as they are measured. For Eu(III) it has held only in oxides and a fluoride. Beside Cl and Br, r²SCAN left that ion partly divalent, and its shift 4 mm/s too low. We haven't compared this nucleus's calculated couplings with measured ones.", "Spin–orbit coupling is left out, which can move the gradients at and beside Eu and Th. In our tests it moved some heavy elements' by next to nothing, and Bi's in Bi₂Se₃ by over half.", "The gradients are those of the magnetic state, whose order, uneven filling of the orbitals or slight distortion can give a site a gradient or an asymmetry that the structure's symmetry forbids.", "In a metal, Eu that is really trivalent or of intermediate valence can come out too nearly divalent, with a shift that is several mm/s too low.", "The remaining notes are on the crystal's structure and ground state.", "r²SCAN can make the volume of a compound of divalent Eu 5% too small.", "r²SCAN can choose the wrong magnetic order in a metal."], "caution": "The crystal's structure or ground state is in some doubt; see the notes after the results.", "structure": {"cell": {"a": 7.397, "b": 9.492, "c": 4.991, "beta": 101.17}, "sites": [["Eu", "2a", 0, 0, 0], ["Th", "2a", 0, 0.6032, 0], ["Ge", "4c", 0.216, 0.2865, 0.4208], ["O", "2b", 0, 0.2377, 0.5], ["O", "4c", 0.1228, 0.7925, 0.2743], ["O", "4c", 0.2085, 0.4417, 0.2307], ["O", "4c", 0.238, 0.6415, 0.7737]], "relaxed_in": "r²SCAN", "starting_structure": "a calculated one from the Alexandria database"}, "values": {"sites": {"Eu": {"isomer_shift_mm_per_s": -13.1, "quadrupole_coupling_mm_per_s": 24.52, "Vzz_1e21_V_per_m2": 19.5, "asymmetry": 0.65, "Vzz_axis": "at 88° to its shortest bond (to O)"}}}, "ground_state": {"method": "r²SCAN", "program": "dft", "energy_above_hull_meV_per_atom": 64, "magnetic_order": "ferromagnetic", "kind_of_order_is_decided_in_this_method": false}, "notes_on_the_results": {"notes": ["No hyperfine field is given, since in our tests at Eu and Gd its contact part was 3 to 8 times the whole measured field.", "The remaining notes are on the crystal's structure and ground state.", "Going by its formulas, the lowest mixture of competing phases holds more trivalent Eu than the crystal does. r²SCAN binds that ion too weakly, and so puts the crystal too low against that mixture.", "The magnetic order is undecided, since the lowest states are too close to rank with confidence.", "r²SCAN puts europium's filled 4f states too high, which often closes a gap, and then makes its magnetic order unreliable. In that functional the crystal's electrons nearly fill whole bands, so the real one may well be a semiconductor.", "Spin–orbit coupling takes the ground state's density of states at the Fermi level from 0.13 to 0.00 per eV per atom."]}, "run_times": {"this_property": ["r²SCAN single point with electric field gradients, 2 runs (11 atoms, spin-polarised): 2.4 min (576 k-points) and 5.9 min (1,296 k-points) on 16 vCPUs (Intel Xeon)."]}}